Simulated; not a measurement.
{"formula": "MgAuSn", "space_group": "F-43m", "property": "Bader charges", "method": {"name": "r²SCAN, with Bader's analysis of the density", "program": "our DFT code", "known_error": "In our tests on over 100 crystals, our DFT code's and VASP's mean charges of an element differed by 0.01 e in the median, and by about 0.3 e at most, in perchlorates, where our DFT code's match a calculation with all the electrons."}, "notes": ["A Bader charge is not an oxidation state: in a salt it's usually smaller, and in an alloy it also counts how the atoms share the space.", "Our own script averages the atoms' charges, and gives any maximum of the density on a bond between two like atoms of a non-metal or metalloid to those atoms.", "Electrons between the atoms, as in an electride, count as an atom's unless the density has a maximum there.", "The values leave out spin–orbit coupling."], "structure": {"cell": {"a": 6.439}, "sites": [["Mg", "4a", 0, 0, 0], ["Au", "4c", 0.25, 0.25, 0.25], ["Sn", "4b", 0.5, 0.5, 0.5]], "relaxed_in": "r²SCAN", "starting_structure": "a measured one from the Crystallography Open Database"}, "values": {"mean_charges_e": {"Mg": 1.61, "Au": -1.76, "Sn": 0.15}, "mean_basin_volumes_Å3": {"Mg": 6.6, "Au": 32.8, "Sn": 27.4}}, "ground_state": {"method": "r²SCAN", "program": "our DFT code", "energy_above_hull_meV_per_atom": 0, "magnetic_order": "none"}, "run_times": {"this_property": ["Our DFT code, r²SCAN single point with Bader charges (3 atoms, 15×15×15 k-mesh): 10 s on 4 vCPUs (Intel Xeon)."]}}